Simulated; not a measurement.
{"formula": "Cu2WS4", "space_group": "P-42m", "property": "refractive index and optical absorption", "method": {"name": "r²SCAN+rVV10 by independent particles, moved to HSE06's gap, without excitons, local fields, phonons or spin–orbit coupling", "program": "dft", "known_error": "In our tests on 54 crystals with direct gaps over 1.2 eV, it missed the refractive index measured below the gap by 3% on average, while Abbe numbers were about a quarter too high, and absorption near the edge was often only half the measured."}, "notes": ["Local fields would lower the index and the absorption most for light polarised perpendicular to its layers. In our tests on four layered semiconductors, that index less the one within the layers was 0.2 to 0.6 too high, so a large birefringence may be half the real one, and a small one many times too small or of the wrong sign. If p, d or f levels of W form a band edge, spin–orbit coupling mixes them, which can brighten a weak or forbidden transition, though not one that parity forbids.", "The onsets share the error of HSE06's gap. In our tests on nine compounds of Cu with an early transition metal, HSE06 was usually too wide, by 0.3 eV on average, and in two such oxides of Ag it was within 0.25.", "Coordinates of k are in the reciprocal axes of the conventional cell.", "The remaining notes are on the crystal's structure and ground state.", "r²SCAN+rVV10 puts Cu's and Ag's filled d levels too high, so such a compound's gap is typically 0.6 to 1.1 eV too narrow, and can close."], "caution": "The crystal's structure or ground state is in some doubt; see the notes after the results.", "values": {"refractive_index_at_long_wavelengths": 2.57, "electronic_permittivity": 6.61, "refractive_index_at_589_nm": 2.81, "refractive_index_at_589_nm_by_polarisation": {"across c": 2.93, "along c": 2.57}, "birefringence_at_long_wavelengths": 0.284, "birefringence_at_589_nm": 0.362, "abbe_number": null, "onset_of_direct_absorption_at_1_per_μm_eV": 2.76, "onset_above_band_gap_eV": 0.58, "onset_of_direct_absorption_at_10_per_μm_eV": 3.08, "direct_absorption_at_589_nm_per_μm": 0, "efficiency_of_an_ideal_solar_cell_0.5_μm_thick_by_direct_absorption_percent": 6.3}, "structure": {"cell": {"a": 5.384, "c": 5.188}, "sites": [["Cu", "2e", 0.5, 0, 0], ["W", "1a", 0, 0, 0], ["S", "4n", 0.2394, 0.2394, 0.2487]], "relaxed_in": "r²SCAN+rVV10", "starting_structure": "a calculated one from the Materials Project"}, "ground_state": {"method": "r²SCAN+rVV10", "program": "dft", "energy_above_hull_meV_per_atom": 46, "magnetic_order": "none"}, "notes_on_the_results": {"notes": ["Every transition is moved up by 0.77 eV, which makes the least direct gap 2.66 eV, as in HSE06. The band gap in HSE06 is 2.17 eV, and without phonons nothing is absorbed between the two.", "The transition across r²SCAN+rVV10's least direct gap, at a point near k = (0.4, 0, 0), is weak: its Kane energy 2|p|²/m is 0.05 eV, as a mean over polarisations (0.05 across c and 0.03 along c). The first transition at that point whose mean Kane energy is 1 eV or more lies 2.31 eV higher.", "The polarisations' onsets lie close together: their spread, from where one reaches 1 per μm to where all do, is 0.03 eV.", "Up to 10 eV, the mean ε₂, smoothed, has peaks of 7.7 at 3.3 eV, 8.2 at 4.8 eV, 6.6 at 6.6 eV and 5.2 at 8.5 eV.", "The mean index rises by 0.2699 from 656 to 486 nm, for an Abbe number of 6.7, which doesn't count, since the crystal absorbs at or near those wavelengths.", "Sunlight (AM1.5G) offers 11.1 mA/cm² above the band gap of 2.17 eV, of which a film 500 nm thick on a mirror, with no reflection at its front, absorbs 3.7 by direct transitions. With only the radiative loss of a perfect absorber with that gap, a film's efficiency would be 6.3%. With so indirect a gap a real film also absorbs with a phonon's help, as silicon does, and could be far more efficient.", "The remaining notes are on the crystal's structure and ground state.", "Another structure of this formula, a measured one (COD 7117863) in space group I-42m, lies 7 meV per atom below the crystal."]}, "run_times": {"this_property": ["HSE06 single point with band energies (7 atoms, 108 k-points, bands at 7 k-points): 20 s on 16 vCPUs (AMD EPYC).", "r²SCAN+rVV10 single point with independent-particle optics, 2 runs (7 atoms, 108 k-points): 12 s (1 k-point for the optics, 18 empty bands) and 63 s (35 empty bands) on 4 vCPUs (AMD EPYC).", "Together these used 10 vCPU-minutes."]}}